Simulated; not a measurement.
{"material": "amorphous Hf₀.₇Nb₀.₃O₁.₅₆N₀.₃₉ on SiGe₃", "family": "amorphous insulators on silicon, germanium and other cubic channels", "design": {"channel": "SiGe3", "host": "Hf", "guest": "Nb", "share": 0.3, "nitrogen": 0.2}, "what": "one periodic stack of amorphous Hf₀.₇Nb₀.₃O₁.₅₆N₀.₃₉ and SiGe₃(001), with two interfaces", "formula": "Hf28Nb12Ge64N18O75Si24", "method": "A stack is periodic, with two abrupt interfaces on SiGe₃(001), and has no native oxide, interlayer, hydrogen or fixed charge. The insulator has just enough extra anions to take the electrons of the faces' cut bonds. The channel is an unstrained, ordered cell of eight atoms, and not a random alloy. The insulator was melted and quenched between the faces by the learned potential PET-MAD, with every mass set to 25 u, under restraints that keep the channel whole, its back bonds free of anions, the anions apart and the film unpolarised. Then r²SCAN relaxed it for up to about eight steps at one k-point, with the channel's inner planes held, and lined up the two sides by the potentials at their atoms. The insulator's edges are medians over 6 cells of the glass alone, which PET-MAD quenched and r²SCAN relaxed. They are from PBE0 with 1/ε∞ of exact exchange, in one snapshot of PET-MAD's zero-point and 300 K vibrations. The channel's edges are HSE06's at r²SCAN's lattice, with the valence edge raised as spin–orbit coupling raises r²SCAN's. The code is our DFT code, but for the channel's lattice and spin–orbit shift and the glass's ε∞, which are VASP's.", "check_against_measurements": {"summary": "This method failed its check, against internal photoemission from one group on 12 channels and photoemission from seven groups on silicon. Between channels, a change in the insulator's conduction edge over the channel's valence edge was 0.68 eV off (root mean square), where 0.5 was allowed and predicting no change gives 0.70. A change of insulator was 0.69 eV off for electrons, against 0.64, and 0.87 for holes, against 0.92. Without silica, both were about twice as far off as predicting no change. Against internal photoemission, the conduction edges of insulators other than silica lay 0.5 eV too low on silicon, on average, and 0.5 eV too high on germanium. Barriers for holes were 0.7 eV too high on average, and Al₂O₃'s and HfO₂'s on silicon 0.9 to 2.3 eV too high. Nine of the alloy channels weren't compared, SiGe among them. The channel's gap, which the barrier for electrons subtracts, is unchecked, as are the density, the permittivity and the bonds.", "properties": {}}, "caveats": ["The potential feels no long-range field, and it sets where the ions near the interface end up, and so the interface's dipole. Melting eight pairs again in r²SCAN moved their mean barriers by up to 0.7 eV, and the standard errors leave that out.", "A stack has a gap if r²SCAN gives it over 0.3 eV at its one k-point. The others are averaged in, and the mean is unsound if they are the majority.", "By our own rule, a cell is partly crystallised if its cations' strongest Bragg peak is over half a perfect crystal's. Glassy ones have 0.15 to 0.4 of it, and some lie between.", "The hybrid's gaps of these glasses can miss those of real films by about 2 eV either way. Silica's is 9.9 eV against a measured 8.9 (Afanas'ev and Stesmans, 2000)."], "this_stack": {"electron_barrier_ev": 0.877, "hole_barrier_ev": 2.412, "r2scan_gap_at_one_k_point_ev": 0.37}, "mean_of_all_stacks": {"electron_barrier_ev": 0.993, "hole_barrier_ev": 2.296, "percent_with_a_gap": 100.0}, "partly_crystallised": false, "strongest_bragg_peak_of_the_cations": 0.235, "mean_atom_of_the_channel_faces": {"bonds_to_insulator_anions": 2.0, "bonds_to_insulator_cations": 0.25, "bonds_along_the_face": 0.0, "share_with_under_four_bonds": 0.062}, "largest_force_left_ev_angstrom": 0.097, "quench_ps": 14.1, "structure_from_learned_potential": {"lattice_angstrom": [[11.229, 0.0, 0.0], [0.0, 11.229, 0.0], [0.0, 0.0, 30.333]], "sites_fractional": [["Ge", 0.0235, 0.0134, 0.466], ["Ge", 0.2449, 0.2374, 0.4705], ["Ge", 0.9813, 0.468, 0.4723], ["Ge", 0.2553, 0.7698, 0.4609], ["Ge", 0.46, 0.9724, 0.4678], ["Ge", 0.7297, 0.2679, 0.458], ["Ge", 0.5145, 0.527, 0.4616], ["Ge", 0.723, 0.738, 0.4636], ["Ge", 0.3632, 0.1181, 0.4169], ["Ge", 0.3675, 0.6284, 0.4161], ["Ge", 0.8657, 0.1185, 0.4211], ["Ge", 0.8759, 0.6207, 0.4226], ["Si", 0.1289, 0.372, 0.4212], ["Si", 0.1233, 0.8801, 0.414], ["Si", 0.611, 0.3865, 0.411], ["Si", 0.6146, 0.8779, 0.4187], ["Si", 0.2466, 0.9973, 0.369], ["Si", 0.245, 0.4964, 0.3727], ["Si", 0.7445, 0.9955, 0.373], ["Si", 0.7512, 0.5021, 0.3714], ["Ge", 0.9987, 0.2497, 0.374], ["Ge", 0.997, 0.7479, 0.3728], ["Ge", 0.4932, 0.246, 0.3711], ["Ge", 0.4991, 0.7513, 0.3707], ["Ge", 0.1264, 0.1236, 0.3239], ["Ge", 0.3736, 0.3764, 0.3239], ["Ge", 0.1264, 0.6236, 0.3239], ["Ge", 0.3736, 0.8764, 0.3239], ["Ge", 0.6264, 0.1236, 0.3239], ["Ge", 0.8736, 0.3764, 0.3239], ["Ge", 0.6264, 0.6236, 0.3239], ["Ge", 0.8736, 0.8764, 0.3239], ["Ge", 0.0014, 0.9986, 0.2766], ["Ge", 0.2486, 0.2514, 0.2766], ["Ge", 0.0014, 0.4986, 0.2766], ["Ge", 0.2486, 0.7514, 0.2766], ["Ge", 0.5014, 0.9986, 0.2766], ["Ge", 0.7486, 0.2514, 0.2766], ["Ge", 0.5014, 0.4986, 0.2766], ["Ge", 0.7486, 0.7514, 0.2766], ["Ge", 0.3736, 0.1236, 0.2303], ["Ge", 0.3736, 0.6236, 0.2303], ["Ge", 0.8736, 0.1236, 0.2303], ["Ge", 0.8736, 0.6236, 0.2303], ["Si", 0.1264, 0.3764, 0.2303], ["Si", 0.1264, 0.8764, 0.2303], ["Si", 0.6264, 0.3764, 0.2303], ["Si", 0.6264, 0.8764, 0.2303], ["Si", 0.2486, 0.9986, 0.1851], ["Si", 0.2486, 0.4986, 0.1851], ["Si", 0.7486, 0.9986, 0.1851], ["Si", 0.7486, 0.4986, 0.1851], ["Ge", 0.0014, 0.2514, 0.1851], ["Ge", 0.0014, 0.7514, 0.1851], ["Ge", 0.5014, 0.2514, 0.1851], ["Ge", 0.5014, 0.7514, 0.1851], ["Ge", 0.1264, 0.1236, 0.1388], ["Ge", 0.3736, 0.3764, 0.1388], ["Ge", 0.1264, 0.6236, 0.1388], ["Ge", 0.3736, 0.8764, 0.1388], ["Ge", 0.6264, 0.1236, 0.1388], ["Ge", 0.8736, 0.3764, 0.1388], ["Ge", 0.6264, 0.6236, 0.1388], ["Ge", 0.8736, 0.8764, 0.1388], ["Ge", 0.0115, 0.9913, 0.0938], ["Ge", 0.2488, 0.2517, 0.0896], ["Ge", 0.0049, 0.5028, 0.0879], ["Ge", 0.2469, 0.7476, 0.0889], ["Ge", 0.4973, 0.0042, 0.0931], ["Ge", 0.7538, 0.2461, 0.0933], ["Ge", 0.503, 0.5006, 0.0906], ["Ge", 0.7493, 0.7511, 0.0885], ["Ge", 0.3641, 0.1103, 0.0428], ["Ge", 0.381, 0.627, 0.0421], ["Ge", 0.8833, 0.1146, 0.0521], ["Ge", 0.8752, 0.6234, 0.0383], ["Si", 0.143, 0.3866, 0.0414], ["Si", 0.1216, 0.8734, 0.042], ["Si", 0.6419, 0.3792, 0.0483], ["Si", 0.6317, 0.8998, 0.0478], ["Si", 0.268, 0.9583, 0.9938], ["Si", 0.2935, 0.4824, 0.9931], ["Si", 0.7682, 0.0055, 0.9999], ["Si", 0.7791, 0.4641, 0.9959], ["Ge", 0.9929, 0.2596, 0.0093], ["Ge", 0.9577, 0.7954, 0.9935], ["Ge", 0.4947, 0.2632, 0.0135], ["Ge", 0.5016, 0.7797, 0.0043], ["O", 0.2282, 0.1681, 0.8515], ["Nb", 0.8438, 0.1462, 0.6128], ["O", 0.7768, 0.0229, 0.5805], ["O", 0.3266, 0.9354, 0.8561], ["O", 0.4745, 0.9392, 0.6116], ["O", 0.539, 0.5428, 0.7823], ["O", 0.1103, 0.4158, 0.8604], ["O", 0.3217, 0.7701, 0.5828], ["O", 0.378, 0.6602, 0.8562], ["O", 0.8453, 0.3752, 0.8901], ["O", 0.0323, 0.7849, 0.9429], ["N", 0.8469, 0.3675, 0.4775], ["Nb", 0.4978, 0.5363, 0.8405], ["N", 0.9838, 0.4683, 0.5343], ["O", 0.6917, 0.7636, 0.6161], ["O", 0.9849, 0.0979, 0.7281], ["O", 0.7969, 0.1348, 0.6719], ["Hf", 0.6441, 0.4398, 0.7408], ["O", 0.3783, 0.8703, 0.9827], ["Nb", 0.5351, 0.8121, 0.6487], ["Hf", 0.4959, 0.3634, 0.6475], ["O", 0.7697, 0.2893, 0.5979], ["O", 0.8652, 0.5189, 0.8249], ["Nb", 0.0707, 0.964, 0.6428], ["N", 0.6374, 0.8346, 0.6993], ["O", 0.4694, 0.1813, 0.6729], ["N", 0.3921, 0.2505, 0.4998], ["Hf", 0.3149, 0.0544, 0.8078], ["Hf", 0.9524, 0.3535, 0.834], ["Hf", 0.1284, 0.1122, 0.9057], ["O", 0.1393, 0.1058, 0.4889], ["Nb", 0.4981, 0.3177, 0.5364], ["Nb", 0.1229, 0.1843, 0.559], ["O", 0.8237, 0.9209, 0.8793], ["O", 0.7277, 0.1581, 0.8726], ["Hf", 0.7559, 0.5329, 0.8849], ["O", 0.7769, 0.5674, 0.7367], ["O", 0.6101, 0.2966, 0.7847], ["O", 0.8729, 0.8048, 0.7312], ["O", 0.0393, 0.9832, 0.8683], ["O", 0.0644, 0.3644, 0.7085], ["Nb", 0.1757, 0.613, 0.75], ["O", 0.4719, 0.4752, 0.5142], ["N", 0.1526, 0.5935, 0.6061], ["O", 0.1225, 0.8825, 0.5956], ["O", 0.8564, 0.2212, 0.8027], ["N", 0.5011, 0.652, 0.6364], ["Hf", 0.846, 0.23, 0.9307], ["O", 0.9451, 0.2221, 0.5519], ["N", 0.3123, 0.2249, 0.7689], ["Hf", 0.6622, 0.8975, 0.7628], ["N", 0.2222, 0.0352, 0.6738], ["O", 0.3489, 0.4619, 0.6405], ["Nb", 0.8439, 0.3613, 0.542], ["Hf", 0.8613, 0.8762, 0.5574], ["O", 0.2341, 0.7607, 0.7578], ["O", 0.9826, 0.4306, 0.6384], ["Nb", 0.3774, 0.9416, 0.5579], ["O", 0.5022, 0.0159, 0.5238], ["O", 0.8517, 0.6112, 0.6534], ["O", 0.9067, 0.8864, 0.6366], ["Nb", 0.3624, 0.3428, 0.9223], ["O", 0.087, 0.8666, 0.7006], ["Hf", 0.3169, 0.1575, 0.6319], ["O", 0.8371, 0.9949, 0.7825], ["Hf", 0.8729, 0.0609, 0.8443], ["N", 0.3467, 0.8707, 0.4949], ["O", 0.5159, 0.875, 0.7972], ["O", 0.8049, 0.3412, 0.7258], ["O", 0.6498, 0.4628, 0.6711], ["O", 0.2529, 0.2701, 0.6831], ["O", 0.9815, 0.7989, 0.8069], ["Hf", 0.6635, 0.5673, 0.6173], ["O", 0.1139, 0.6852, 0.8671], ["O", 0.6465, 0.0837, 0.7461], ["O", 0.4896, 0.1299, 0.8218], ["Hf", 0.4609, 0.829, 0.8551], ["Nb", 0.5925, 0.2369, 0.8482], ["Hf", 0.7145, 0.8142, 0.9203], ["Hf", 0.3182, 0.6481, 0.6381], ["O", 0.2349, 0.5127, 0.7937], ["N", 0.2664, 0.5044, 0.9383], ["O", 0.7409, 0.1118, 0.9641], ["O", 0.6219, 0.6284, 0.4829], ["O", 0.1687, 0.6873, 0.499], ["N", 0.4076, 0.3765, 0.9848], ["O", 0.5962, 0.7372, 0.9616], ["Hf", 0.2241, 0.5569, 0.8753], ["O", 0.0074, 0.1724, 0.9567], ["O", 0.5651, 0.4393, 0.592], ["O", 0.9736, 0.9506, 0.5167], ["N", 0.1739, 0.0003, 0.7683], ["O", 0.2235, 0.5732, 0.694], ["O", 0.5023, 0.2516, 0.9016], ["Hf", 0.8608, 0.6717, 0.7829], ["O", 0.3986, 0.0124, 0.7424], ["O", 0.9649, 0.7281, 0.5676], ["O", 0.9695, 0.1948, 0.877], ["O", 0.4949, 0.3646, 0.7171], ["Hf", 0.9127, 0.4692, 0.6999], ["N", 0.1869, 0.2747, 0.6043], ["Hf", 0.9905, 0.8054, 0.8796], ["O", 0.0811, 0.2896, 0.7885], ["Hf", 0.813, 0.1598, 0.7389], ["O", 0.5786, 0.8969, 0.8939], ["O", 0.4434, 0.2524, 0.5945], ["O", 0.6638, 0.2792, 0.5152], ["Hf", 0.4851, 0.1899, 0.7399], ["O", 0.7246, 0.5118, 0.9497], ["O", 0.2053, 0.0072, 0.9499], ["Hf", 0.8057, 0.78, 0.6708], ["Nb", 0.2689, 0.9231, 0.7177], ["O", 0.7568, 0.8059, 0.5147], ["O", 0.6203, 0.418, 0.8591], ["O", 0.7896, 0.5146, 0.5739], ["Hf", 0.0045, 0.9228, 0.7565], ["O", 0.7244, 0.764, 0.7996], ["N", 0.8692, 0.3462, 0.9841], ["O", 0.8381, 0.6937, 0.8942], ["O", 0.3559, 0.8009, 0.6778], ["Hf", 0.1539, 0.7297, 0.5616], ["Hf", 0.1686, 0.4065, 0.6501], ["Hf", 0.1457, 0.2019, 0.7312], ["O", 0.1694, 0.3039, 0.5195], ["N", 0.0155, 0.1072, 0.619], ["Hf", 0.9642, 0.5613, 0.5922], ["O", 0.2397, 0.2435, 0.9317], ["N", 0.3694, 0.4193, 0.8596], ["Hf", 0.2403, 0.3284, 0.8166], ["N", 0.2682, 0.0633, 0.5721], ["O", 0.6063, 0.6412, 0.8713], ["O", 0.0062, 0.5868, 0.7436], ["N", 0.8224, 0.8804, 0.9754]]}, "structure_after_r2scan": {"lattice_angstrom": [[11.229, 0.0, 0.0], [0.0, 11.229, 0.0], [0.0, 0.0, 30.333]], "sites_fractional": [["Ge", 0.0249, 0.0121, 0.46], ["Ge", 0.2556, 0.2365, 0.4647], ["Ge", 0.9849, 0.4608, 0.4708], ["Ge", 0.2579, 0.7664, 0.4582], ["Ge", 0.4675, 0.966, 0.464], ["Ge", 0.7373, 0.2635, 0.4559], ["Ge", 0.5198, 0.5215, 0.4601], ["Ge", 0.7278, 0.7364, 0.4631], ["Ge", 0.3683, 0.1106, 0.4151], ["Ge", 0.3697, 0.6227, 0.416], ["Ge", 0.8668, 0.1167, 0.4185], ["Ge", 0.8787, 0.6174, 0.4235], ["Si", 0.1331, 0.3713, 0.4199], ["Si", 0.1267, 0.8769, 0.4118], ["Si", 0.6162, 0.382, 0.4107], ["Si", 0.6213, 0.8739, 0.4175], ["Si", 0.2476, 0.9963, 0.3673], ["Si", 0.2457, 0.4968, 0.3712], ["Si", 0.7452, 0.995, 0.3712], ["Si", 0.7529, 0.5017, 0.3709], ["Ge", 0.9993, 0.2507, 0.373], ["Ge", 0.9968, 0.7457, 0.372], ["Ge", 0.4943, 0.2452, 0.3701], ["Ge", 0.4994, 0.7496, 0.3705], ["Ge", 0.1264, 0.1236, 0.3239], ["Ge", 0.3736, 0.3764, 0.3239], ["Ge", 0.1264, 0.6236, 0.3239], ["Ge", 0.3736, 0.8764, 0.3239], ["Ge", 0.6264, 0.1236, 0.3239], ["Ge", 0.8736, 0.3764, 0.3239], ["Ge", 0.6264, 0.6236, 0.3239], ["Ge", 0.8736, 0.8764, 0.3239], ["Ge", 0.0014, 0.9986, 0.2766], ["Ge", 0.2486, 0.2514, 0.2766], ["Ge", 0.0014, 0.4986, 0.2766], ["Ge", 0.2486, 0.7514, 0.2766], ["Ge", 0.5014, 0.9986, 0.2766], ["Ge", 0.7486, 0.2514, 0.2766], ["Ge", 0.5014, 0.4986, 0.2766], ["Ge", 0.7486, 0.7514, 0.2766], ["Ge", 0.3736, 0.1236, 0.2303], ["Ge", 0.3736, 0.6236, 0.2303], ["Ge", 0.8736, 0.1236, 0.2303], ["Ge", 0.8736, 0.6236, 0.2303], ["Si", 0.1264, 0.3764, 0.2303], ["Si", 0.1264, 0.8764, 0.2303], ["Si", 0.6264, 0.3764, 0.2303], ["Si", 0.6264, 0.8764, 0.2303], ["Si", 0.2486, 0.9986, 0.1851], ["Si", 0.2486, 0.4986, 0.1851], ["Si", 0.7486, 0.9986, 0.1851], ["Si", 0.7486, 0.4986, 0.1851], ["Ge", 0.0014, 0.2514, 0.1851], ["Ge", 0.0014, 0.7514, 0.1851], ["Ge", 0.5014, 0.2514, 0.1851], ["Ge", 0.5014, 0.7514, 0.1851], ["Ge", 0.1264, 0.1236, 0.1388], ["Ge", 0.3736, 0.3764, 0.1388], ["Ge", 0.1264, 0.6236, 0.1388], ["Ge", 0.3736, 0.8764, 0.1388], ["Ge", 0.6264, 0.1236, 0.1388], ["Ge", 0.8736, 0.3764, 0.1388], ["Ge", 0.6264, 0.6236, 0.1388], ["Ge", 0.8736, 0.8764, 0.1388], ["Ge", 0.009, 0.9945, 0.0937], ["Ge", 0.2465, 0.2546, 0.0895], ["Ge", 0.0024, 0.5053, 0.0875], ["Ge", 0.2454, 0.7483, 0.0888], ["Ge", 0.4953, 0.0046, 0.0933], ["Ge", 0.7517, 0.2488, 0.0936], ["Ge", 0.5, 0.5018, 0.0905], ["Ge", 0.7473, 0.7535, 0.0883], ["Ge", 0.3606, 0.1095, 0.0427], ["Ge", 0.38, 0.6292, 0.0408], ["Ge", 0.8815, 0.1191, 0.0515], ["Ge", 0.8718, 0.6264, 0.0368], ["Si", 0.1415, 0.3904, 0.04], ["Si", 0.1197, 0.8755, 0.042], ["Si", 0.6423, 0.3828, 0.0474], ["Si", 0.6291, 0.9019, 0.0472], ["Si", 0.2643, 0.9594, 0.9934], ["Si", 0.2923, 0.485, 0.9911], ["Si", 0.7663, 0.0084, 0.0003], ["Si", 0.7763, 0.4681, 0.9941], ["Ge", 0.9899, 0.2647, 0.009], ["Ge", 0.9575, 0.7992, 0.9931], ["Ge", 0.4844, 0.2717, 0.0185], ["Ge", 0.4989, 0.7837, 0.0035], ["O", 0.2242, 0.157, 0.8501], ["Nb", 0.8448, 0.1339, 0.6158], ["O", 0.7878, 0.0121, 0.5809], ["O", 0.3305, 0.9203, 0.851], ["O", 0.4791, 0.9312, 0.6081], ["O", 0.5318, 0.5319, 0.7785], ["O", 0.1073, 0.4129, 0.8601], ["O", 0.3091, 0.7766, 0.5803], ["O", 0.3717, 0.6537, 0.8509], ["O", 0.8367, 0.3737, 0.8894], ["O", 0.0277, 0.7894, 0.9412], ["N", 0.8571, 0.3558, 0.4765], ["Nb", 0.4903, 0.5284, 0.8371], ["N", 0.9912, 0.4539, 0.5335], ["O", 0.6914, 0.7466, 0.6154], ["O", 0.9719, 0.0967, 0.7308], ["O", 0.784, 0.1278, 0.673], ["Hf", 0.6416, 0.4334, 0.7377], ["O", 0.3738, 0.8713, 0.9816], ["Nb", 0.53, 0.799, 0.6449], ["Hf", 0.4951, 0.3476, 0.6445], ["O", 0.7782, 0.2769, 0.5963], ["O", 0.8619, 0.516, 0.8238], ["Nb", 0.0666, 0.9466, 0.6395], ["N", 0.6317, 0.8181, 0.6962], ["O", 0.4592, 0.1703, 0.671], ["N", 0.4023, 0.2494, 0.4943], ["Hf", 0.3084, 0.0444, 0.8058], ["Hf", 0.9479, 0.3512, 0.835], ["Hf", 0.1238, 0.1117, 0.9054], ["O", 0.1376, 0.108, 0.4826], ["Nb", 0.5071, 0.3048, 0.5341], ["Nb", 0.1334, 0.1816, 0.552], ["O", 0.8259, 0.9212, 0.8802], ["O", 0.7223, 0.1544, 0.8709], ["Hf", 0.7485, 0.5319, 0.883], ["O", 0.7758, 0.5638, 0.7337], ["O", 0.6139, 0.2862, 0.7822], ["O", 0.8586, 0.8085, 0.7306], ["O", 0.0388, 0.9825, 0.8657], ["O", 0.0654, 0.3629, 0.7107], ["Nb", 0.1743, 0.6013, 0.7468], ["O", 0.4859, 0.4654, 0.5129], ["N", 0.1508, 0.5923, 0.6031], ["O", 0.0845, 0.89, 0.5817], ["O", 0.8533, 0.2207, 0.8027], ["N", 0.495, 0.6418, 0.6248], ["Hf", 0.8432, 0.2306, 0.9311], ["O", 0.9576, 0.2033, 0.5533], ["N", 0.3073, 0.2197, 0.768], ["Hf", 0.6656, 0.8845, 0.7587], ["N", 0.2364, 0.9906, 0.6615], ["O", 0.3461, 0.4422, 0.6394], ["Nb", 0.8552, 0.3473, 0.5412], ["Hf", 0.8757, 0.8704, 0.5547], ["O", 0.232, 0.7502, 0.7535], ["O", 0.9885, 0.4176, 0.6377], ["Nb", 0.3828, 0.9338, 0.5539], ["O", 0.5063, 0.0123, 0.5196], ["O", 0.8531, 0.5943, 0.6508], ["O", 0.9059, 0.8635, 0.6362], ["Nb", 0.3629, 0.3406, 0.9217], ["O", 0.0808, 0.8613, 0.6999], ["Hf", 0.3155, 0.1392, 0.628], ["O", 0.8288, 0.9921, 0.7838], ["Hf", 0.87, 0.06, 0.8442], ["N", 0.354, 0.8657, 0.4905], ["O", 0.5168, 0.8622, 0.7919], ["O", 0.8016, 0.3361, 0.7235], ["O", 0.6418, 0.4592, 0.6688], ["O", 0.2312, 0.2343, 0.681], ["O", 0.9783, 0.7952, 0.805], ["Hf", 0.6617, 0.5544, 0.6131], ["O", 0.1053, 0.6785, 0.8664], ["O", 0.6379, 0.0705, 0.7442], ["O", 0.4856, 0.124, 0.8193], ["Hf", 0.4685, 0.8172, 0.8505], ["Nb", 0.5884, 0.2311, 0.8461], ["Hf", 0.7148, 0.8167, 0.9203], ["Hf", 0.3156, 0.6323, 0.6348], ["O", 0.2299, 0.5041, 0.7921], ["N", 0.2689, 0.5041, 0.9358], ["O", 0.7371, 0.1111, 0.9631], ["O", 0.6199, 0.631, 0.4799], ["O", 0.1665, 0.6881, 0.4961], ["N", 0.4052, 0.3781, 0.9843], ["O", 0.5886, 0.743, 0.9588], ["Hf", 0.22, 0.5547, 0.8733], ["O", 0.0046, 0.1748, 0.9566], ["O", 0.5666, 0.4202, 0.5894], ["O", 0.9681, 0.9444, 0.508], ["N", 0.168, 0.0012, 0.7636], ["O", 0.2242, 0.5581, 0.6914], ["O", 0.4996, 0.2488, 0.9003], ["Hf", 0.8591, 0.6665, 0.7816], ["O", 0.3899, 0.003, 0.7396], ["O", 0.9595, 0.7092, 0.562], ["O", 0.9657, 0.1946, 0.8773], ["O", 0.4972, 0.349, 0.7143], ["Hf", 0.9134, 0.4616, 0.6985], ["N", 0.1886, 0.2619, 0.6013], ["Hf", 0.9869, 0.8049, 0.8783], ["O", 0.0762, 0.2837, 0.79], ["Hf", 0.8003, 0.156, 0.7402], ["O", 0.5845, 0.893, 0.8881], ["O", 0.4458, 0.2347, 0.5912], ["O", 0.6728, 0.2648, 0.5125], ["Hf", 0.479, 0.1784, 0.7384], ["O", 0.7192, 0.5142, 0.9479], ["O", 0.2022, 0.0074, 0.9491], ["Hf", 0.8002, 0.7607, 0.6698], ["Nb", 0.2657, 0.908, 0.7137], ["O", 0.7603, 0.8026, 0.5144], ["O", 0.616, 0.4126, 0.856], ["O", 0.7917, 0.4986, 0.571], ["Hf", 0.9982, 0.9212, 0.7553], ["O", 0.7214, 0.7519, 0.799], ["N", 0.8673, 0.3509, 0.9823], ["O", 0.8307, 0.6934, 0.8925], ["O", 0.3617, 0.7795, 0.675], ["Hf", 0.1474, 0.7298, 0.5583], ["Hf", 0.1677, 0.3847, 0.6511], ["Hf", 0.1334, 0.1931, 0.7348], ["O", 0.1847, 0.3014, 0.5154], ["N", 0.0106, 0.0967, 0.6317], ["Hf", 0.9668, 0.551, 0.5914], ["O", 0.2369, 0.2436, 0.9287], ["N", 0.3667, 0.4124, 0.8582], ["Hf", 0.2371, 0.32, 0.8169], ["N", 0.2696, 0.0535, 0.5659], ["O", 0.5962, 0.6347, 0.868], ["O", 0.0046, 0.5871, 0.74], ["N", 0.8207, 0.883, 0.9759]]}, "definitions": "The barrier for holes is the channel's valence edge less the insulator's, and that for electrons is the insulator's conduction edge less the channel's. By our own rule, the glass's valence edge passes over one filled level for every 20 anions, which in oxides usually puts it 0.2 to 0.7 eV under the highest, and with nitrogen can put it further. Its conduction edge passes over up to as many empty levels that are spread over fewer than ten atoms.", "run_times": ["r²SCAN and HSE06 on the channel's crystal in our DFT code (8 atoms): 227 s on 16 vCPUs (AMD EPYC).", "melt, quench and vibrations of the glass with PET-MAD, 6 runs (100 atoms): 852 to 2,712 s each on 4 vCPUs (AMD EPYC, Intel Xeon).", "r²SCAN relaxation of the glass in our DFT code, 6 runs (100 atoms): 165 to 1,984 s each on 16 vCPUs (AMD EPYC, Intel Xeon).", "levels of the glass in our DFT code, once with HSE06 and twice with dielectric-dependent PBE0, 6 runs (100 atoms): 348 to 822 s each on 16 vCPUs (AMD EPYC, Intel Xeon).", "melt and quench of the insulator on the channel with PET-MAD, 10 runs (221 atoms): 824 to 1,153 s each on 16 vCPUs (AMD EPYC, Intel Xeon).", "r²SCAN relaxation of the stack in our DFT code, 10 runs (221 atoms): 248 to 1,446 s each on 16 vCPUs (AMD EPYC, Intel Xeon)."]}